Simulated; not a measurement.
{"formula": "Hf3P2", "space_group": "Pnma", "property": "electric field gradients and quadrupole couplings", "method": {"name": "r²SCAN", "program": "dft", "known_error": "In our tests on 74 crystals, 83 quadrupole couplings of various elements lay typically 10% from the measured ones, and within 25% four times in five, though small ones can be far off."}, "notes": ["The gradients are for atoms at rest. Vzz is the tensor's principal value of largest size. A coupling is the size of eQVzz/h, for the isotope's tabulated quadrupole moment Q (Stone, IAEA, INDC(NDS)-0833, 2021). A site's number counts its element's sites in the structure's order.", "Spin–orbit coupling is left out, which can move the gradients at and beside Hf. In our tests it moved some heavy elements' by next to nothing, and Bi's in Bi₂Se₃ by over half."], "caution": "Some of these results are doubtful; see the notes after them.", "structure": {"cell": {"a": 10.174, "b": 3.583, "c": 9.823}, "sites": [["Hf", "4c", 0.0454, 0.25, 0.1269], ["Hf", "4c", 0.216, 0.25, 0.7983], ["Hf", "4c", 0.3745, 0.25, 0.0659], ["P", "4c", 0.307, 0.25, 0.5015], ["P", "4c", 0.4724, 0.25, 0.8222]], "relaxed_in": "r²SCAN", "starting_structure": "a measured one from the Crystallography Open Database"}, "values": {"sites": {"Hf1": {"Vzz_1e21_V_per_m2": 2.8, "asymmetry": 0.63, "Vzz_axis": "at 48° to its shortest bond (to P)", "isotope": "177Hf", "quadrupole_coupling_size_MHz": 228, "highest_NQR_line_MHz": 46.7}, "Hf2": {"Vzz_1e21_V_per_m2": 11.0, "asymmetry": 0.74, "Vzz_axis": "at 58° to its shortest bond (to P)", "isotope": "177Hf", "quadrupole_coupling_size_MHz": 897, "highest_NQR_line_MHz": 181}, "Hf3": {"Vzz_1e21_V_per_m2": 13.7, "asymmetry": 0.89, "Vzz_axis": "along b", "isotope": "177Hf", "quadrupole_coupling_size_MHz": 1113, "highest_NQR_line_MHz": 218}, "P1": {"Vzz_1e21_V_per_m2": 2.75, "asymmetry": 0.08}, "P2": {"Vzz_1e21_V_per_m2": 1.14, "asymmetry": 0.04}}}, "ground_state": {"method": "r²SCAN", "program": "dft", "energy_above_hull_meV_per_atom": 0, "magnetic_order": "none"}, "notes_on_the_results": {"notes": ["At P1 and P2, a coarser mesh of k-points may change the gradient by up to a quarter, or by 0.04 × 10²¹ V/m² where it is small.", "Where the asymmetry is near 1, Vzz's sign and axis say little."]}, "run_times": {"this_property": ["r²SCAN single point with electric field gradients, 2 runs (20 atoms): 31 s (264 k-points) and 44 s (550 k-points) on 16 vCPUs (AMD EPYC)."]}}